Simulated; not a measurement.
{"property": "XPS core-level shifts at a defect", "host": "wurtzite AlN", "formula": "AlN", "space_group": "P6_3mc", "defect": "C on a site of N next to Hf on a site of Al", "symbol": "C_N–Hf_Al(0)", "charge": 0, "series": ["Core-level shifts of C in wurtzite AlN", "Core-level shifts of Hf in wurtzite AlN", "Core-level shifts of the host's atoms around a guest on a site of N next to Hf on a site of Al in wurtzite AlN"], "method": "Every value is calculated by DFT, and not measured, in the plane-wave PAW program VASP 6.6.1. The cell has 160 sites, on a lattice from r²SCAN in our DFT code, with one mean-value k-point, a cutoff of 410 eV and the PAW files Al_GW, C, Hf_sv_GW and N. The start is the lowest state of this charge in an earlier search of many sites, shapes and spins, in r²SCAN and HSE06. Its relaxation is in the meta-GGA r²SCAN, as a closed shell. That state's bonds, charges and core levels are used to choose at most three atoms, within 5.5 Å of the defect. On that structure, r²SCAN, the screened hybrid HSE06 and the GGA PBEsol give each one's binding energy as the difference of two total energies (ΔSCF), without and with a whole core hole. Its electron leaves the cell, the valence electrons relax, and the atoms and the other core electrons are held. The hole has no spin, and there is no spin–orbit coupling. Such an energy holds a constant of the PAW file, so only its shift is given, from a reference in the same supercell. Our own code aligns each cell with the perfect one by its far atoms' core levels, and takes out the potential of a charged defect's images, as Kumagai and Oba's point charges (Phys. Rev. B 89, 195205) in the crystal's calculated static permittivity. Bader charges are from critic2, with the smooth valence density summed in the whole density's basins, so they can differ from all-electron ones. The warm-ups start from neutral atoms' density, which in a charged cell draws a harmless warning from VASP's mixer (BRMIX).", "definitions": "A positive shift is to a higher binding energy. It's that between two peaks of one sample, with one Fermi level, in the limit of few defects. A defect that moves the Fermi level also moves all the peaks together, which isn't counted. A charged defect's own potential is counted, with no screening by free carriers or by a nearby defect of the other sign. The initial-state part is from the Kohn–Sham core level in the ground state, and the screening part is the rest, which is negative where the electrons screen the hole better than at the reference. The final state is the one that an SCF with a closed shell reached, and there are no satellites, widths or intensities. Few atoms lie beside a dilute defect, so a shift doesn't show that its peak could be seen. A small v is a vacancy.", "lab_check": "This method missed its lab check, whose mark was a mean miss of 25%. On 36 shifts of a host's atom with one or two known bonds changed, r²SCAN's mean miss was 0.63 eV, or 56% of the measured shifts' mean size (59% in HSE06 and 52% in PBEsol). Of the 34 that were measured at 0.3 eV or more, it gave 33 the right sign and 1 almost no shift, but it gave the smaller shift of Si–H in silicon the wrong sign. All are lines of O, C, Si, Ge or As, so no metal's line was checked, and none was measured at a lone defect in a bulk crystal. They are of the same bond at a surface, at an interface or in a film, where its strain, screening and charge differ. Our shift was too large in 13 of the 14 where our defect was charged (mostly O–H), and too small in 15 of the 22 where it was neutral. On 6 shifts between two forms of a guest, mostly in heavily doped or implanted samples, r²SCAN's mean miss was 2.55 eV (89%), with every sign right. Most of that miss is from two shifts in SiO₂ between forms of opposite charge, which it made about 2.5 times too large.", "known_error": "In our tests in r²SCAN, a cell about twice as large moved 35 shifts at 16 charged defects by a mean 0.02 eV (1.5% of their mean size) and at most 0.08, and 12 shifts at 6 neutral ones by a mean 0.04 eV (6%) and at most 0.15, at a deep defect in silicon. A cutoff of 600 eV with harder PAW files for the light elements moved 20 shifts by a mean 0.01 eV (0.7%). Like atoms' core levels in the perfect cells differ by up to 0.04 eV, and mostly by under 0.01, so a shift of under 0.1 eV means little. Searching 61 defects again, with three times the random moves, found a lower state at 7 of their 183 stable charges (4%).", "notes": ["In our tests on a few gas molecules, this PAW file for Hf, with its frozen core, made Hf 4f shifts from the HfO₂ molecule's line about 0.3 eV (19%) larger than all-electron ΔSCF's in PySCF.", "In our tests on a few gas molecules, the frozen core of this PAW file for Al put two Al 2p shifts a mean 0.15 eV (12%) off all-electron ΔSCF's in PySCF."], "lines": [{"line": "C 1s", "atom": "C1", "which": "the defect's own C", "neighbours_in_r²SCAN": "3 Al at 1.92 Å and 1 Hf at 2.03 Å", "Bader_charge_in_r²SCAN_e": -2.6, "against": "the line of C_N(-1) in the same crystal", "shift_eV": {"r²SCAN": 0.99, "HSE06": 0.99, "PBEsol": 0.95}, "agreement_between_methods": "The three methods agree on the sign. They span 0.04 eV, or 4% of their mean size.", "parts_in_r²SCAN_eV": {"initial_state": 1.11, "screening": -0.12}, "alignment_and_images_included_in_r²SCAN_eV": 0.49, "reference_sites_in_r²SCAN": [{"neighbours": "4 Al at 1.89 to 1.91 Å", "Bader_charge_e": -2.94}]}, {"line": "Hf 4f", "atom": "Hf2", "which": "the defect's own Hf", "neighbours_in_r²SCAN": "1 C at 2.03 Å and 4 N at 2.05 to 2.93 Å", "Bader_charge_in_r²SCAN_e": 2.12, "against": "the line of Hf_Al(+1) in the same crystal", "shift_eV": {"r²SCAN": -1.35, "HSE06": -1.37, "PBEsol": -1.27}, "agreement_between_methods": "The three methods agree on the sign. They span 0.10 eV, or 8% of their mean size.", "parts_in_r²SCAN_eV": {"initial_state": -1.23, "screening": -0.12}, "alignment_and_images_included_in_r²SCAN_eV": -0.42, "reference_sites_in_r²SCAN": [{"neighbours": "5 N at 2.02 to 2.92 Å", "Bader_charge_e": 2.23}]}, {"line": "Al 2p", "atom": "Al4", "which": "the Al whose bonds the defect changes most, or one of several such, which is on or near a site of its own, 1.9 Å from the nearest part of the defect", "neighbours_in_r²SCAN": "3 N at 1.90 to 1.91 Å and 1 C at 1.92 Å", "Bader_charge_in_r²SCAN_e": 2.37, "against": "the line of Al in the perfect crystal", "shift_eV": {"r²SCAN": -0.6, "HSE06": -0.59, "PBEsol": -0.55}, "agreement_between_methods": "The three methods agree on the sign. They span 0.05 eV, or 9% of their mean size.", "parts_in_r²SCAN_eV": {"initial_state": -0.44, "screening": -0.16}, "alignment_and_images_included_in_r²SCAN_eV": 0.07, "reference_sites_in_r²SCAN": [{"neighbours": "4 N at 1.89 to 1.90 Å", "Bader_charge_e": 2.4}]}], "structure_in_r²SCAN": {"shape": "One C lies on a 4-fold site of N, with 3 Al at 1.92 Å and 1 Hf at 2.03 Å. One Hf lies on a 4-fold site of Al, with 1 C at 2.03 Å and 4 N at 2.05 to 2.93 Å. Those two atoms are 2.03 Å apart.", "largest_force_eV_per_Å": 0.03, "triplet_above_the_closed_shell_at_this_structure_and_k_point_eV": 4.39, "nearest_and_most_shifted_atoms": {"columns": "atom, x, y and z (Å from the defect's middle), Bader charge (e), and initial-state shift (eV; Al 2p, C 1s, Hf 4f and N 1s) from its own site in the perfect crystal, or for one of the defect's own atoms from its reference", "rows": ["C1 0.000 0.001 1.017 -2.60 +1.11", "Hf2 0.001 0.000 -1.017 +2.12 -1.23", "Al3 1.584 0.917 1.583 +2.37 -0.43", "Al4 -1.584 0.919 1.584 +2.37 -0.44", "Al5 0.000 -1.832 1.582 +2.37 -0.42", "N6 -1.704 0.987 -1.577 -2.21 +0.14", "N7 1.705 0.987 -1.577 -2.21 +0.14", "N8 0.001 -1.973 -1.576 -2.21 +0.15", "N9 0.001 0.001 -3.943 -2.40 +0.48", "Al10 0.000 0.001 3.994 +2.40 +0.00", "Al11 0.001 -1.851 -3.466 +2.40 +0.16", "Al12 1.603 0.928 -3.467 +2.40 +0.15", "Al13 -1.602 0.927 -3.467 +2.40 +0.15", "N14 1.581 0.915 3.489 -2.40 -0.18", "N15 -1.580 0.917 3.490 -2.40 -0.18", "N16 0.000 -1.827 3.489 -2.40 -0.17", "N17 3.100 -1.791 -1.509 -2.40 +0.18", "Al18 0.002 0.004 -5.885 +2.40 +0.25"]}, "references": {"C_N(-1)": "One C lies on a 4-fold site of N, with 4 Al at 1.89 to 1.91 Å.", "Hf_Al(+1)": "One Hf lies on a 4-fold site of Al, with 5 N at 2.02 to 2.92 Å."}, "primitive_cell_Å": ["3.1071 0.0000 0.0000", "-1.5536 2.6908 0.0000", "0.0000 0.0000 4.9789"], "supercell_matrix": [[-4, 0, 0], [1, -2, 2], [2, 5, 0]], "nearest_image_Å": 12.4}, "run_times": ["r²SCAN relaxation in VASP, with core levels and a triplet's single point, 3 runs (160 atoms): 406 to 933 s each on 16 vCPUs (AMD EPYC, Intel Xeon).", "r²SCAN relaxation of the perfect cell in VASP, with core levels (160 atoms): 205 s on 16 vCPUs (AMD EPYC).", "r²SCAN single point in VASP, and its Bader charges in critic2, 4 runs (160 atoms): 181 to 312 s each on 16 vCPUs (AMD EPYC).", "r²SCAN single points without a core hole and with each, in VASP, from a semilocal warm-up, 5 runs (160 atoms): 252 to 989 s each on 16 vCPUs (AMD EPYC, Intel Xeon).", "HSE06 single point without a core hole, in VASP, from a semilocal warm-up, 4 runs (160 atoms): 627 to 691 s each on 16 vCPUs (AMD EPYC, Intel Xeon).", "HSE06 single point with a core hole, in VASP, from a semilocal warm-up, 7 runs (160 atoms): 383 to 763 s each on 16 vCPUs (AMD EPYC, Intel Xeon).", "PBEsol single points without a core hole and with each, in VASP, from a semilocal warm-up, 5 runs (160 atoms): 89 to 426 s each on 16 vCPUs (AMD EPYC, Intel Xeon).", "PBEsol single point without a core hole, in VASP, from a semilocal warm-up (160 atoms): 59 s on 16 vCPUs (Intel Xeon)."]}